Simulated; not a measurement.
{"formula": "Mn2Pt9Cu", "space_group": "P4/mmm", "property": "orbital make-up of the electronic states", "method": {"name": "r²SCAN, with Löwdin's projections of the states", "program": "our DFT code", "known_error": "In our tests on 61 crystals, our DFT code and VASP agreed within 0.05 eV on a centre and 1 point on a share nine times in ten, but another choice of orbitals often changes a share by 10 to 60% of itself, and typically moves a centre by 0.1 eV, or by 0.3 for an early metal's d and 0.7 for a metal's p."}, "notes": ["Our DFT code projects the states on free atoms' orbitals, made orthogonal by Löwdin's method, and our own script averages over energy, so counts and shares are approximate.", "A shell's centre is the mean energy of the middle 80% of its filled states, over all its element's atoms, and its marks are the means around their 10% and 90% points. Its count includes its share of the bonds, so a formally empty shell has one too.", "Energies are from the Fermi level, and states are counted down to −12 eV. A shell may have gaps between its marks, so its centre is a mean and needn't be a level. Weight in a distant band can pull a mark far out, and the centre too.", "Densities of states are of both spins, and are converged to about 5%, except beside narrow peaks and in dips. Those at the Fermi level are averaged over about 0.1 eV, so beside a steep edge they take in its tail.", "The rest of the states lies in shells that aren't named, such as most elements' outer s, or in no orbital, as between the atoms. Most metals' empty p shells aren't projected on, so their neighbours' counts and shares take in part of that weight.", "These states are calculated without spin–orbit coupling, which would split Pt 5d.", "The remaining notes are on the crystal's structure and ground state.", "r²SCAN can give a metal moments that are too large, or that the real one lacks, and can choose the wrong order."], "structure": {"cell": {"a": 3.898, "c": 11.668}, "sites": [["Mn", "2g", 0, 0, 0.331], ["Pt", "1c", 0.5, 0.5, 0], ["Pt", "2e", 0, 0.5, 0.5], ["Pt", "2h", 0.5, 0.5, 0.3323], ["Pt", "4i", 0, 0.5, 0.1645], ["Cu", "1a", 0, 0, 0]], "relaxed_in": "r²SCAN", "starting_structure": "a calculated one from the Alexandria database"}, "values": {"filled_shells": {"Mn 3d": {"electrons_per_atom": 5.5, "centre_eV": -2.93, "lower_mark_eV": -5.3, "upper_mark_eV": -1.0}, "Pt 5d": {"electrons_per_atom": 9.0, "centre_eV": -3.48, "lower_mark_eV": -6.0, "upper_mark_eV": -0.9}, "Cu 3d": {"electrons_per_atom": 9.7, "centre_eV": -2.29, "lower_mark_eV": -4.1, "upper_mark_eV": -0.9}}, "states_at_the_fermi_level_per_eV_per_atom": 0.82, "mean_states_per_eV_per_atom_in_ranges_from_the_fermi_level": {"−1.5 to 0 eV": 1.17, "−0.3 to 0 eV": 0.74, "0 to 0.3 eV": 0.81, "0 to 1.5 eV": 0.4}, "shares_at_the_fermi_level_percent": {"Pt 5d": 76, "Mn 3d": 5, "Cu 3d": 4, "the rest": 16}, "states_at_the_fermi_level_per_eV_per_atom_of_its_element": {"Mn 3d": 0.25, "Pt 5d": 0.83, "Cu 3d": 0.35}}, "ground_state": {"method": "r²SCAN", "program": "our DFT code", "energy_above_hull_meV_per_atom": 3, "magnetic_order": "antiferromagnetic"}, "notes_on_the_results": {"notes": ["Within 1.5 eV of the Fermi level the density of states, per eV and atom and averaged over about 0.1 eV, is highest (1.83) at −0.85 eV. Within 1.5 eV of the Fermi level it is lowest (0.13) at the upper end of that range."]}, "run_times": {"this_property": ["Our DFT code, r²SCAN single point with density of states (24 atoms, 243 k-points, 867-point k-mesh for the density of states, spin-polarised): 2.5 min on 16 vCPUs (AMD EPYC)."]}}